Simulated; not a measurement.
{"formula": "C20H20N4O18Tb2", "space_group": "P-1", "property": "band gap under pressure", "method": {"name": "r²SCAN+rVV10, from cells of slightly less and more volume with the shape and atoms relaxed, at 0 K", "program": "our DFT code", "known_error": "In our tests of r²SCAN on nine mostly stiff crystals without moments, the gap's dE/d ln V was on average 1.0 eV from the measured one and its dE/dP 7 meV per GPa, though a soft crystal's error per GPa can be many times that; none of those tests used our PAW files with 4f in the core."}, "notes": ["The remaining notes are on the crystal's structure and ground state.", "Tb is calculated as trivalent, with its 4f electrons held in the core, so their moment and levels are left out. Its PAW file is pslibrary's, regenerated with an added f projector that was set by agreement with VASP.", "Tb's filled 4f level can really lie above the anions' bands, and narrow the gap greatly.", "The gap in r²SCAN+rVV10 is usually too narrow, unless a real 4f level lies inside it."], "caution": "Some of these results are doubtful; see the notes after them.", "values": {"gap_slope_with_pressure_meV_per_GPa": null, "gap_slope_with_log_volume_eV": null, "least_direct_gap_slope_with_log_volume_eV": null, "hydrostatic_bulk_modulus_GPa": null}, "structure": {"cell": {"a": 6.427, "b": 9.505, "c": 10.811, "alpha": 100.7, "beta": 106.96, "gamma": 104.22}, "sites": [["N", "2i", 0.1675, 0.4072, 0.389], ["N", "2i", 0.2789, 0.6053, 0.3137], ["H", "2i", 0.0768, 0.1387, 0.0859], ["H", "2i", 0.1078, 0.3834, 0.181], ["H", "2i", 0.0911, 0.2974, 0.386], ["H", "2i", -0.0767, 0.3306, 0.8165], ["H", "2i", 0.178, 0.4291, 0.8841], ["H", "2i", 0.1865, 0.88, 0.9696], ["H", "2i", 0.2499, 0.4511, 0.6729], ["H", "2i", 0.4395, 0.661, 0.2177], ["H", "2i", 0.4226, 0.6508, 0.0642], ["H", "2i", 0.5109, 0.8943, 0.5026], ["Tb", "2i", 0.1701, 0.1106, 0.813], ["C", "2i", 0.0208, 0.0827, 0.4979], ["C", "2i", 0.1784, 0.4575, 0.2821], ["C", "2i", 0.2675, 0.5309, 0.5004], ["C", "2i", 0.3024, 0.5468, 0.6355], ["C", "2i", 0.3391, 0.6548, 0.4514], ["C", "2i", 0.4077, 0.0269, 0.2312], ["C", "2i", 0.4143, 0.6916, 0.7226], ["C", "2i", 0.4543, 0.7987, 0.5395], ["C", "2i", 0.4653, 0.7091, 0.8691], ["C", "2i", 0.4894, 0.8166, 0.6752], ["O", "2i", 0.0284, 0.8964, 0.6172], ["O", "2i", 0.0703, 0.3339, 0.8789], ["O", "2i", 0.0679, 0.894, 0.898], ["O", "2i", 0.1001, 0.1815, 0.6085], ["O", "2i", 0.2157, 0.9474, 0.2265], ["O", "2i", 0.3181, 0.6312, 0.9049], ["O", "2i", 0.3409, 0.1981, 0.0495], ["O", "2i", 0.4811, 0.0204, 0.8365], ["O", "2i", 0.4699, 0.3253, 0.8417]], "relaxed_in": "r²SCAN+rVV10", "starting_structure": "a measured one from the Crystallography Open Database"}, "ground_state": {"method": "r²SCAN+rVV10", "program": "our DFT code", "energy_above_hull_meV_per_atom": 126, "band_gap_eV": 3.21, "magnetic_order_without_4f_moments": "none"}, "notes_on_the_results": {"notes": ["Under pressure the structure rearranges, with atoms moving by up to 0.13 Å, so the numbers that follow may be far off, and don't count as results. With 2% less and more volume (steps of 0.02 in ln V), and the shape and atoms relaxed, the pressure changes by +0.50 and −0.45 GPa, which is a bulk modulus of 24.0 GPa. Each 1% of volume changes a by 0.21%, b by 0.62% and c by 0.20%, and the angles too. The r²SCAN+rVV10 gap changes by −57 meV when squeezed and by +67 meV when stretched. Those make no single slope. The squeezed side alone gives a dE/d ln V of 2.84 eV and the stretched side 3.35, and neither counts as a result. The least direct gap changes by −57 meV when squeezed and by +67 meV when stretched. Those make no single slope. The squeezed side alone gives a dE/d ln V of 2.84 eV and the stretched side 3.35, and neither counts as a result.", "The remaining notes are on the crystal's structure and ground state.", "Its volume ends 5% smaller than in the measured structure from which it began. The calculation leaves out thermal and zero-point expansion."]}, "run_times": {"this_property": ["Our DFT code, r²SCAN+rVV10 relaxation in a fixed cell, 11 runs (64 atoms, 72 k-points): from 33 s (1 step) to 2.4 min (9 steps) on 16 vCPUs (AMD EPYC), summing to 16 min.", "Our DFT code, r²SCAN+rVV10 single point with band energies, 3 runs (64 atoms, bands at 81 k-points): from 30 s (18 k-points) to 65 s (24 k-points) on 16 vCPUs, summing to 2.1 min.", "Together these used 4.9 vCPU-hours."]}}